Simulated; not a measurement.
{"formula": "CeUZn2Sb2O2", "space_group": "P4mm", "property": "Mössbauer parameters", "of": {"nucleus": "121Sb"}, "method": {"name": "r²SCAN", "program": "dft", "known_error": "In our tests its isomer shifts missed 16 measured ones by 0.5 mm/s on average, and its quadrupole couplings missed 83 measured ones of various elements, three of them Sb's, by 10% in the median."}, "notes": ["The parameters are for atoms at rest. Velocities are for the γ ray of 37.13 keV. The coupling is eQVzz, for the ground level's tabulated quadrupole moment Q of −543 mb (Stone, IAEA, INDC(NDS)-0833, 2021). A site's number counts its element's sites in the structure's order.", "The hyperfine field rests on the calculated magnetic order, leaves out its orbital and dipolar parts, and isn't given as a value. At Sb in Pd₂MnSb it was 15% too large (Phys. Rev. C 13, OSTI 7362589).", "The isomer shift is against InSb, from the density at the nucleus by a straight line that is fitted to the measured shifts of 16 sites. In our tests that line put InSb itself at +0.47 mm/s, and not at zero. How well it ranks similar crystals hasn't been tested.", "Spin–orbit coupling is left out, which can move the gradients at and beside Ce, U and Sb. In our tests it moved some heavy elements' by next to nothing, and Bi's in Bi₂Se₃ by over half.", "The gradients are those of the magnetic state, whose order, uneven filling of the orbitals or slight distortion can give a site a gradient or an asymmetry that the structure's symmetry forbids.", "A range runs over a site's atoms, which the magnetic state makes differ.", "The remaining notes are on the crystal's structure and ground state.", "r²SCAN leaves the 4f electron of trivalent Ce at the Fermi level, which can make an insulator a metal. A partly filled 4f shell has several states in r²SCAN, and a calculation can end in one that is up to 0.1 eV per atom above the lowest.", "A partly filled 5f shell has several states in r²SCAN, and a calculation can end in one that is up to 0.1 eV per atom above the lowest, with another gap and another ranking of the magnetic orders. In our tests, r²SCAN's volumes for metals with moments on uranium ran from 4% too small to 7% too large.", "DFT can miss strong correlation in the 5f bands of uranium, so the real states at the Fermi level may be quite different.", "r²SCAN can give a metal moments that are too large, or that the real one lacks, and can choose the wrong order."], "caution": "Some of these results are doubtful; see the notes after them.", "structure": {"cell": {"a": 4.15, "c": 9.578}, "sites": [["Ce", "1a", 0, 0, 0], ["U", "1b", 0.5, 0.5, 0.2446], ["Zn", "2c", 0.5, 0, 0.6232], ["Sb", "1a", 0, 0, 0.4418], ["Sb", "1b", 0.5, 0.5, 0.8066], ["O", "2c", 0.5, 0, 0.1275]], "relaxed_in": "r²SCAN", "starting_structure": "a calculated one from the Open Quantum Materials Database"}, "values": {"sites": {"Sb1": {"isomer_shift_mm_per_s": 0.83, "quadrupole_coupling_mm_per_s": -2.42, "Vzz_1e21_V_per_m2": 5.51, "asymmetry": 0.03, "Vzz_axis": "at 51° to its shortest bond (to Zn)", "contact_hyperfine_field_T": null}, "Sb2": {"isomer_shift_mm_per_s": 0.91, "quadrupole_coupling_mm_per_s": -2.45, "Vzz_1e21_V_per_m2": 5.59, "asymmetry": {"from": 0.03, "to": 0.04}, "Vzz_axis": "at 50° to its shortest bond (to Zn)", "contact_hyperfine_field_T": null}}, "mean_isomer_shift_mm_per_s": 0.87}, "ground_state": {"method": "r²SCAN", "program": "dft", "energy_above_hull_meV_per_atom": 50, "magnetic_order": "ferromagnetic", "kind_of_order_is_decided_in_this_method": false}, "notes_on_the_results": {"notes": ["At Sb1, a coarser mesh of k-points changes the quadrupole coupling by 0.22 mm/s.", "At Sb1 the calculation gives a contact hyperfine field of +2.5 to +3.0 T, counted as positive along the crystal's net spin moment.", "At Sb2, a coarser mesh of k-points changes the quadrupole coupling by 0.15 mm/s.", "At Sb2 the calculation gives a contact hyperfine field of +4.0 to +4.8 T, counted as positive along the crystal's net spin moment.", "By Löwdin's projections, Sb1's valence shell holds 1.67 s and 4.30 p electrons, of which the p orbital along the axis of Vzz holds 1.42 electrons, and the two across it 1.44 each on average; Sb2's valence shell holds 1.69 s and 4.37 p electrons, of which the p orbital along the axis of Vzz holds 1.44 electrons, and the two across it 1.46 each on average. These counts move charge from anions to cations, so they compare only between sites with like neighbours, and to about 0.03 electron. In our tests an imbalance of under 0.2 electron followed the gradient poorly. In a few test crystals an s electron was worth about −19 mm/s of shift, and a p electron +1.", "The remaining notes are on the crystal's structure and ground state.", "The ground state's moments on uranium are the spins alone, without the orbital moments that spin–orbit coupling brings. The real moments on uranium, and their order, may be quite different, and in many such metals they vanish.", "The magnetic order is undecided, since an order that lay near or below parallel spins in rougher runs has no final run on this structure.", "A distortion to a lower symmetry strains the crystal by up to 0.5% and shifts atoms by up to 0.04 Å, which is averaged out in the structure that is given.", "The ground state's bands, in r²SCAN, touch or overlap only slightly, and that functional can close a real gap.", "Spin–orbit coupling takes the ground state's density of states at the Fermi level from 0.07 to 0.09 per eV per atom."]}, "run_times": {"this_property": ["r²SCAN single point with electric field gradients, with its SCF unconverged, 2 runs (16 atoms, 600 k-points, spin-polarised): 31 to 49 min each on 16 vCPUs (Intel Xeon).", "r²SCAN single point with electric field gradients (16 atoms, 600 k-points, spin-polarised): 31 min on 32 vCPUs (Intel Xeon).", "r²SCAN single point with electric field gradients (16 atoms, 280 k-points, spin-polarised): 34 min on 16 vCPUs (Intel Xeon).", "r²SCAN single point (16 atoms, 280 k-points, spin-polarised): 66 min on 16 vCPUs (Intel Xeon).", "Together these used 64 vCPU-hours."]}}